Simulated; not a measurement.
{"title": "Next cycle's ligand exchange, on α-cristobalite SiO₂(101) with 4.9 single silanols per nm²: first HfCl₄ binds at O–H and loses Cl as HCl; then H₂O replaces the grafted group's Cl with OH, releasing HCl (three times); and in this step SiCl₄ binds at the grafted group's O–H and loses Cl as HCl", "sort": "next cycle's ligand exchange", "process": "Steps of this sort occur in a precursor's half-cycle of atomic layer deposition. These molecules and this surface are one of many combinations that were calculated for comparison, and need not be a working process.", "equation": "Hf–O–H* + SiCl₄ → Hf–O–SiCl₃* + HCl", "notation": "A star marks what is bound to the surface. The atoms before a grafted atom count the surface's hydrogens that its ligands have taken, and it may be bonded to more.", "surface": "α-cristobalite SiO₂(101) with 4.9 single silanols per nm², carrying the product of O–H* + HfCl₄ → O–HfCl₃* + HCl, and then of O–HfCl₃* + H₂O → O–HfCl₂(OH)* + HCl, and then of O–HfCl₂(OH)* + H₂O → O–HfCl(OH)₂* + HCl, and then of O–HfCl(OH)₂* + H₂O → O–Hf(OH)₃* + HCl. Its Hf atom is bonded to one O and one OH of the face's own", "molecules": ["HfCl₄, hafnium tetrachloride", "H₂O, water", "SiCl₄, silicon tetrachloride", "HCl, hydrogen chloride"], "series": [{"series": "on α-cristobalite SiO₂(101) with 4.9 single silanols per nm²: first HfCl₄ binds at O–H and loses Cl as HCl; then H₂O replaces the grafted group's Cl with OH, releasing HCl (three times); and in this step MCl₄ binds at the grafted group's O–H and loses Cl as HCl", "what_changes": "the central atom M", "here": "Si"}, {"series": "on α-cristobalite SiO₂(101) with 4.9 single silanols per nm², at a grafted M–OH: SiCl₄ binds at O–H and loses Cl as HCl", "what_changes": "the hydroxide or amide that is grafted beneath", "here": "Hf(OH)₃"}], "method": {"slab": "The slab was cut from the bulk crystal, with two sheets of tetrahedra. Its lowest layers are held at the bulk's places, and their cut bonds are capped with H. Its top was annealed with the learned potential PET-MAD-S 1.6, and r²SCAN+rVV10 then chose among several forms. The cell has r²SCAN+rVV10's own lattice constants. For this record DFT relaxed all but the 40 held atoms of the slab's 118 (HfSi₃₂H₁₈O₆₇), in a periodic cell of 12.86 by 12.86 Å at 99° (1.63 nm²) that is 25 Å high.", "dft": "Plane-wave PAW DFT in our DFT code, with a cutoff of 540 eV (around which the plane waves fade out), the Γ point alone, Gaussian smearing of 0.01 eV and a dipole correction. Each gas is one molecule in a box, at the same cutoff. Structures were converged on r²SCAN+rVV10's own forces, to 0.03 eV/Å unless a doubt says otherwise, by our optimiser, in which a learned potential only chooses the next point. Each energy is then a single point with a search for lower electronic states, magnetic ones included. The values in HSE06-D3(BJ), rev-vdW-DF2, RPBE and ωB97M-V are such single points on r²SCAN+rVV10's structures, and not those methods' own minima or saddles. RPBE has no dispersion term, so can put a state that dispersion binds, as it does a large adsorbed molecule, far too high.", "search": "Paths were searched with the potential PET-MAD (PET-MAD-S 1.6, learned from r²SCAN without spin), with D3(BJ) added. From 12 choices of reacting atoms it relaxed 217 poses with the bonds half made, tried to climb from 36 of them to saddles, and drove the bonds from 20 other starts, and found 7 paths, repeats included. The choices were of these sorts: at an OH bonded to one Hf, with that group's own hydrogen; at an OH bonded to one Hf, whose proton is passed on by an OH bonded to one Hf; at an OH bonded to one Hf, whose proton is passed on by an OH bonded to one Hf and one Si; at an OH bonded to one Hf, whose proton is passed on by an OH bonded to one Si. A second learned potential made 165 further searches for saddles and relaxed 200 poses of the adsorbed gas. The path that is given began as the second potential's proposal. 5 of the lowest paths were then tried in DFT. Each saddle has a negative curvature in DFT, and was followed down on both sides. A lower path, or another reaction altogether, may exist. Any barrier between the gas and the path's start wasn't searched for in DFT.", "zero_point_terms": "They are harmonic, from the vibrations of 11 atoms at and around the reacting bonds, with all the others held. Each is for r²SCAN+rVV10's own states, and needn't suit a method whose value is between others.", "warnings": "The optimiser's points go through the program's interface for dynamics, which can warn of a trajectory's energy whenever the search jumps to an unrelated structure. A real change of electronic state at a given structure shows against its single point, and is then listed as a doubt."}, "known_errors": ["This sort of step missed our check against measurements. Against 4 measured apparent activation energies, of silanes with silica's OH and of water with Al–CH₃, with zero-point terms added, r²SCAN+rVV10 was off by 0.27 eV on average (31% of their mean size), and too low in 2. On the same structures the error was 0.26 eV (30%) in HSE06-D3(BJ), 0.28 eV (33%) in rev-vdW-DF2, 0.48 eV (56%) in RPBE. Of 5 differences over 0.3 eV between those cases, r²SCAN+rVV10 had the right sign in 3, and was off by 0.45 eV (55%) on average. One reference was measured in supercritical CO₂, and one is our slope through two measured rates. No barrier of a metal precursor, or on a nitride, was checked. As a rough test of energies, one molecule's ligand exchanges in r²SCAN+rVV10 released this share of a whole cycle's measured heat, which includes the film's condensation: 72% for Al₂O₃.", "In 97 random steps of this kind, searched with one potential, a second search with twice the tries found a path more than 0.1 eV lower, or one with no barrier, in 16, where barriers averaged 0.9 eV. Three slower ones hadn't ended, and neither search can find a mechanism that wasn't among its routes.", "On our structures, mostly of non-metals, VASP's single points repeated 133 of r²SCAN+rVV10's barriers to 0.008 eV on average (1% of their mean size), and 159 reaction energies to 0.012 eV (1%). A finer k-mesh moved such values by under 0.01 eV on average (under 1%), and by 0.17 eV at most.", "Energies are electronic ones, extrapolated to no smearing, with no zero-point, thermal or entropy terms and no spin–orbit coupling. They hold for this slab and coverage, and the slab's size wasn't varied for this case."], "doubts": ["Some of these results are doubtful; see the notes after them."], "reacting_bonds": {"site_and_mechanism": "at an OH bonded to one Hf, whose proton is passed on by an OH bonded to one Hf and one Si", "bonds_to_form": ["H112–Cl120", "Si119–O114", "H116–O104"], "bonds_to_break": ["O104–H112", "Si119–Cl120", "O114–H116"]}, "outcome": "Three saddles were found on the path.", "values": [{"quantity": "barrier", "definition": "The energy of saddle 3 less that of intermediate 2. It's the path's largest rise from a minimum to a later saddle.", "eV": {"r²SCAN+rVV10": 1.04, "HSE06-D3(BJ)": 1.03, "rev-vdW-DF2": 0.94, "RPBE": 0.73, "ωB97M-V": 1.2}, "agreement": "The slab's 4 methods with dispersion span 0.26 eV, or 25% of r²SCAN+rVV10's value.", "zero_point_term_to_add_eV": {"r²SCAN+rVV10": -0.12}}, {"quantity": "saddle's energy from the gas", "definition": "The energy of saddle 1 less that of the reactants apart. It's negative where the saddle lies below the gas's level. In RPBE and ωB97M-V, another of the path's saddles or minima gives a larger value, which is the one given.", "eV": {"r²SCAN+rVV10": -0.21, "HSE06-D3(BJ)": -0.19, "rev-vdW-DF2": -0.11, "RPBE": 0.82, "ωB97M-V": -0.2}, "agreement": "The slab's 4 methods with dispersion agree on the sign, and span 0.10 eV, or 48% of r²SCAN+rVV10's value. RPBE, without dispersion, has the opposite sign to r²SCAN+rVV10.", "zero_point_term_to_add_eV": {"r²SCAN+rVV10": 0.03}}, {"quantity": "reverse barrier, out of an earlier well", "definition": "The energy of saddle 1 less that of intermediate 2. It's the largest such rise on the way back from the path's end. In RPBE, another of the path's saddles or minima gives a larger value, which is the one given. Intermediate 2 comes before the step's own change is complete, and from the path's end back to it the largest rise is only 0.71 eV in r²SCAN+rVV10.", "eV": {"r²SCAN+rVV10": 1.13, "HSE06-D3(BJ)": 1.17, "rev-vdW-DF2": 1.03, "RPBE": 1.09, "ωB97M-V": 1.16}, "agreement": "The slab's 4 methods with dispersion span 0.14 eV, or 12% of r²SCAN+rVV10's value.", "zero_point_term_to_add_eV": {"r²SCAN+rVV10": -0.01}}, {"quantity": "largest rise", "definition": "Each method's own largest rise from one state to a later one, between the reactants and the products, among the states that it calculated. In r²SCAN+rVV10 it's from intermediate 2 to saddle 3.", "eV": {"r²SCAN+rVV10": 1.04, "HSE06-D3(BJ)": 1.03, "rev-vdW-DF2": 0.94, "RPBE": 0.82, "ωB97M-V": 1.2}, "agreement": "The slab's 4 methods with dispersion span 0.26 eV, or 25% of r²SCAN+rVV10's value.", "zero_point_term_to_add_eV": {"r²SCAN+rVV10": -0.12}}, {"quantity": "adsorption energy", "definition": "The energy of the adsorbed complex less that of the reactants apart. It's negative where the gas binds. In that state O114–Si119 formed already, though none of the step's bonds has parted. Only places near the reacting sites were searched.", "eV": {"r²SCAN+rVV10": -0.68, "HSE06-D3(BJ)": -0.71, "rev-vdW-DF2": -0.51, "RPBE": 0.47, "ωB97M-V": -0.69}, "agreement": "The slab's 4 methods with dispersion agree on the sign, and span 0.20 eV, or 29% of r²SCAN+rVV10's value. RPBE, without dispersion, has the opposite sign to r²SCAN+rVV10.", "zero_point_term_to_add_eV": {"r²SCAN+rVV10": 0.06}}, {"quantity": "reaction energy", "definition": "The energy of the products apart less that of the reactants apart. It's negative where the step releases energy. The surface after was relaxed from this path's end, and may not be in its lowest form.", "eV": {"r²SCAN+rVV10": -0.45, "HSE06-D3(BJ)": -0.53, "rev-vdW-DF2": -0.38, "RPBE": -0.1, "ωB97M-V": -0.53}, "agreement": "The slab's 4 methods with dispersion agree on the sign, and span 0.15 eV, or 33% of r²SCAN+rVV10's value. RPBE, without dispersion, has the same sign as r²SCAN+rVV10.", "zero_point_term_to_add_eV": {"r²SCAN+rVV10": -0.1}}, {"quantity": "reaction energy to the lowest product found", "definition": "The same equation's energy, to the lowest product of a separate search over sites and conformers, which a learned potential proposed and DFT relaxed. No path to that product was calculated. This case's series take this value. Its route or site, before it relaxed: at an OH on Hf, with the proton of a neighbour, an OH bonded to one Hf and one Si, with the protons on and beside the graft free to move. In it O104 is bonded to Si81 and Hf110; O105 is bonded to H115 and Si82; O111 is bonded to H113, Si119 and Hf110; H113 is bonded to O111; O114 is bonded to H116 and Hf110; H115 is bonded to O105; H116 is bonded to O114; O117 is bonded to H118, Si119 and Hf110; H118 is bonded to O117; Si119 is bonded to O111, O117, Cl122, Cl120 and Cl123. It's the lower of the two in r²SCAN+rVV10, but in RPBE the product of the plain reaction energy lies lower.", "eV": {"HSE06-D3(BJ)": -0.83, "rev-vdW-DF2": -0.65, "RPBE": 0.04, "ωB97M-V": -0.82}}, {"quantity": "reaction energy before anything leaves", "definition": "The energy of the path's end less that of the reactants apart.", "eV": {"r²SCAN+rVV10": -1.02, "HSE06-D3(BJ)": -1.09, "rev-vdW-DF2": -0.92, "RPBE": -0.27, "ωB97M-V": -1.01}, "agreement": "The slab's 4 methods with dispersion agree on the sign, and span 0.17 eV, or 17% of r²SCAN+rVV10's value. RPBE, without dispersion, has the same sign as r²SCAN+rVV10.", "zero_point_term_to_add_eV": {"r²SCAN+rVV10": -0.05}}, {"quantity": "desorption energy of what leaves", "definition": "The energy of the products apart less that of the path's end. It includes the surface's relaxation afterwards, and no barrier to it was searched for.", "eV": {"r²SCAN+rVV10": 0.56, "HSE06-D3(BJ)": 0.57, "rev-vdW-DF2": 0.54, "RPBE": 0.17, "ωB97M-V": 0.48}, "agreement": "The slab's 4 methods with dispersion agree on the sign, and span 0.09 eV, or 16% of r²SCAN+rVV10's value. RPBE, without dispersion, has the same sign as r²SCAN+rVV10.", "zero_point_term_to_add_eV": {"r²SCAN+rVV10": -0.06}}], "rate_constants": {"about": "log₁₀ of rates in s⁻¹ over one saddle at one site, by harmonic transition-state theory. Each takes its method's energies, and r²SCAN+rVV10's quantum vibrations of the atoms that the zero-point terms cover, with those under 50 cm⁻¹ raised to that. The spread is that of the methods with dispersion. It isn't the whole error, since tunnelling, other paths, anharmonic motion and the other atoms' entropy are left out. None is given where a barrier is too low for the theory, or from a molecule that the method binds by under 3kT. They haven't been checked against measurements, and aren't rates of growth or etching.", "tables": [{"of": "From the gas over saddle 1. It's for a free site and an ideal gas at 1 Torr, and holds while adsorbed molecules mostly desorb again. None is given where they would mostly fill the site. In RPBE and ωB97M-V another saddle or minimum gives a larger rise, so there the step is probably slower.", "rates": [{"celsius": 100, "log10_per_second": {"r²SCAN+rVV10": 2.6, "HSE06-D3(BJ)": 2.3, "rev-vdW-DF2": 1.2, "RPBE": -10.1, "ωB97M-V": 3.0}, "spread_in_decades": 1.8}, {"celsius": 200, "log10_per_second": {"r²SCAN+rVV10": 2.2, "HSE06-D3(BJ)": 2.0, "rev-vdW-DF2": 1.1, "RPBE": -7.8, "ωB97M-V": 2.5}, "spread_in_decades": 1.4}, {"celsius": 300, "log10_per_second": {"r²SCAN+rVV10": 2.0, "HSE06-D3(BJ)": 1.8, "rev-vdW-DF2": 1.1, "RPBE": -6.3, "ωB97M-V": 2.2}, "spread_in_decades": 1.1}, {"celsius": 400, "log10_per_second": {"r²SCAN+rVV10": 1.9, "HSE06-D3(BJ)": 1.7, "rev-vdW-DF2": 1.1, "RPBE": -5.2, "ωB97M-V": 2.1}, "spread_in_decades": 1.0}]}, {"of": "From intermediate 2 over saddle 3.", "rates": [{"celsius": 100, "log10_per_second": {"r²SCAN+rVV10": 0.1, "HSE06-D3(BJ)": 0.1, "rev-vdW-DF2": 1.4, "RPBE": 4.1, "ωB97M-V": -2.2}, "spread_in_decades": 3.6}, {"celsius": 200, "log10_per_second": {"r²SCAN+rVV10": 2.7, "HSE06-D3(BJ)": 2.7, "rev-vdW-DF2": 3.7, "RPBE": 5.9, "ωB97M-V": 0.9}, "spread_in_decades": 2.8}, {"celsius": 300, "log10_per_second": {"r²SCAN+rVV10": 4.4, "HSE06-D3(BJ)": 4.4, "rev-vdW-DF2": 5.3, "RPBE": 7.1, "ωB97M-V": 3.0}, "spread_in_decades": 2.3}, {"celsius": 400, "log10_per_second": {"r²SCAN+rVV10": 5.6, "HSE06-D3(BJ)": 5.6, "rev-vdW-DF2": 6.3, "RPBE": 7.9, "ωB97M-V": 4.4}, "spread_in_decades": 1.9}]}, {"of": "Backwards from intermediate 2 over saddle 1. In RPBE another saddle or minimum gives a larger rise, so there the step is probably slower.", "rates": [{"celsius": 100, "log10_per_second": {"r²SCAN+rVV10": -2.8, "HSE06-D3(BJ)": -3.4, "rev-vdW-DF2": -1.5, "RPBE": null, "ωB97M-V": -3.2}, "spread_in_decades": 1.9}, {"celsius": 200, "log10_per_second": {"r²SCAN+rVV10": 0.5, "HSE06-D3(BJ)": 0.0, "rev-vdW-DF2": 1.5, "RPBE": null, "ωB97M-V": 0.1}, "spread_in_decades": 1.5}, {"celsius": 300, "log10_per_second": {"r²SCAN+rVV10": 2.6, "HSE06-D3(BJ)": 2.2, "rev-vdW-DF2": 3.5, "RPBE": null, "ωB97M-V": 2.3}, "spread_in_decades": 1.3}, {"celsius": 400, "log10_per_second": {"r²SCAN+rVV10": 4.1, "HSE06-D3(BJ)": 3.8, "rev-vdW-DF2": 4.8, "RPBE": null, "ωB97M-V": 3.9}, "spread_in_decades": 1.0}]}]}, "notes": ["Where two minima follow each other on the path, the saddle between them wasn't located. They can differ in conformation or in bonding.", "In the search for the lowest product the protons around the graft could move. So its bridging O usually keeps an H, with a neighbouring group having lost one instead, and the graft can gain a further bond to the surface. The equation shows neither."], "states": {"about": "All of these are r²SCAN+rVV10's, unless a key names another method. An atom's number is its place in the cell, and a bonded neighbour is any atom within about 1.3 times the sum of the covalent radii, which at a saddle can be a mere contact. Energies count from the surface before the step, with any arriving gas far away. An imaginary wavenumber is from DFT's curvature along a direction that the optimiser's model gave, so its size is a lower limit. Stiff vibrations are the harmonic ones above 1300 cm⁻¹, of the atoms around the reacting bonds alone. A slab's gap and edges are those of the whole thin slab at its k-points, surface states and underside included, so they aren't the material's own. Where a molecule has no bound empty level, its LUMO is a state of its box. The dipole is the whole cell's, and is positive where its positive end is on top.", "in_order": [{"state": "the surface before the step", "is": "a minimum", "lengths_Å": {"H116–O104": 2.84, "O104–H112": 0.97, "O114–H116": 0.96}, "stiff_vibrations_per_cm": [3726, 3881], "bonded_neighbours_Å": {"O104": "H112 0.97, Si81 1.67, Hf110 2.36", "H112": "O104 0.97", "O114": "H116 0.96, Hf110 1.99", "H116": "O114 0.96"}, "bader_charges_e": {"O104": -1.45, "H112": 0.64, "O114": -1.26, "H116": 0.6}, "gap_eV": {"r²SCAN+rVV10": 6.48, "HSE06-D3(BJ)": 7.47}, "band_edges_from_the_vacuum_eV": {"r²SCAN+rVV10": {"highest_filled": -7.73, "lowest_empty": -1.25}, "HSE06-D3(BJ)": {"highest_filled": -8.62, "lowest_empty": -1.15}}, "dipole_e_Å": 0.34}, {"state": "the arriving gas", "is": "a molecule of SiCl₄", "lengths_Å": {"Si119–Cl120": 2.02}, "bonded_neighbours_Å": {"Si119": "Cl122 2.02, Cl121 2.02, Cl123 2.02, Cl120 2.02", "Cl120": "Si119 2.02"}, "bader_charges_e": {"Si119": 3.03, "Cl120": -0.76}, "homo_lumo_gap_eV": {"r²SCAN+rVV10": 7.08, "HSE06-D3(BJ)": 7.89}}, {"state": "the adsorbed complex", "is": "a minimum off the path, the lowest that was found with the gas whole, which may lie at another site", "energy_eV": -0.68, "lengths_Å": {"Si119–Cl120": 2.22, "Si119–O114": 1.76, "Cl120–Hf110": 2.69}, "stiff_vibrations_per_cm": [3162, 3755], "bonded_neighbours_Å": {"Hf110": "O117 1.89, O98 1.95, O111 2.00, O114 2.14, O104 2.38, Cl120 2.69", "O114": "H116 0.99, Si119 1.76, Hf110 2.14", "Si119": "O114 1.76, Cl121 2.08, Cl123 2.11, Cl122 2.11, Cl120 2.22", "Cl120": "Si119 2.22, Hf110 2.69"}, "bader_charges_e": {"Hf110": 2.72, "O114": -1.46, "Si119": 3.05, "Cl120": -0.73, "sum over the atoms from the gas": 0.04}, "gap_eV": {"r²SCAN+rVV10": 5.33, "HSE06-D3(BJ)": 6.22}, "dipole_e_Å": -0.1, "other_bonds_since_the_reactants": "Hf110–Cl120 formed"}, {"state": "the path's start", "is": "a minimum", "energy_eV": -0.39, "lengths_Å": {"H112–Cl120": 3.23, "Si119–O114": 3.5, "H116–O104": 2.76, "O104–H112": 0.97, "Si119–Cl120": 2.04, "O114–H116": 0.96}}, {"state": "saddle 1", "is": "a saddle", "energy_eV": -0.21, "lengths_Å": {"H112–Cl120": 3.33, "Si119–O114": 2.43, "H116–O104": 2.58, "O104–H112": 0.97, "Si119–Cl120": 2.09, "O114–H116": 0.96}, "angles_deg": {"O104–H112–Cl120": 78, "Si119–Cl120–H112": 115, "Cl120–Si119–O114": 79, "H116–O114–Si119": 101, "H112–O104–H116": 153, "O114–H116–O104": 93}, "imaginary_wavenumber_per_cm": 120, "stiff_vibrations_per_cm": [3732, 3771], "bonded_neighbours_Å": {"O104": "H112 0.97, Si81 1.67, Hf110 2.35", "H112": "O104 0.97", "O114": "H116 0.96, Hf110 2.07", "H116": "O114 0.96", "Si119": "Cl122 2.03, Cl121 2.04, Cl123 2.06, Cl120 2.09", "Cl120": "Si119 2.09, Hf110 2.88"}, "bader_charges_e": {"O104": -1.45, "H112": 0.64, "O114": -1.28, "H116": 0.59, "Si119": 3.0, "Cl120": -0.76}, "gap_eV": {"r²SCAN+rVV10": 5.85, "HSE06-D3(BJ)": 6.78}, "dipole_e_Å": 0.07, "other_bonds_since_the_reactants": "Hf110–Cl120 formed"}, {"state": "intermediate 1", "is": "a minimum", "energy_eV": -0.38, "lengths_Å": {"H112–Cl120": 3.25, "Si119–O114": 1.86, "H116–O104": 2.62, "O104–H112": 0.97, "Si119–Cl120": 2.19, "O114–H116": 0.97}, "other_bonds_since_the_reactants": "Hf110–Cl120 formed"}, {"state": "saddle 2", "is": "a saddle", "energy_eV": -0.37, "lengths_Å": {"H112–Cl120": 3.5, "Si119–O114": 1.83, "H116–O104": 2.72, "O104–H112": 0.97, "Si119–Cl120": 2.19, "O114–H116": 0.97}, "angles_deg": {"O104–H112–Cl120": 68, "Si119–Cl120–H112": 104, "Cl120–Si119–O114": 83, "H116–O114–Si119": 113, "H112–O104–H116": 166, "O114–H116–O104": 84}, "imaginary_wavenumber_per_cm": 118, "stiff_vibrations_per_cm": [3664, 3679], "bonded_neighbours_Å": {"O104": "H112 0.97, Si81 1.67, Hf110 2.37", "H112": "O104 0.97", "O114": "H116 0.97, Si119 1.83, Hf110 2.18", "H116": "O114 0.97", "Si119": "O114 1.83, Cl121 2.08, Cl122 2.08, Cl123 2.11, Cl120 2.19", "Cl120": "Si119 2.19, Hf110 2.71"}, "bader_charges_e": {"O104": -1.46, "H112": 0.64, "O114": -1.42, "H116": 0.62, "Si119": 3.04, "Cl120": -0.74}, "gap_eV": {"r²SCAN+rVV10": 5.36, "HSE06-D3(BJ)": 6.27}, "dipole_e_Å": -0.2, "other_bonds_since_the_reactants": "Hf110–Cl120 formed"}, {"state": "intermediate 2", "is": "a minimum", "energy_eV": -1.34, "lengths_Å": {"H112–Cl120": 2.33, "Si119–O114": 1.65, "H116–O104": 3.49, "O104–H112": 0.97, "Si119–Cl120": 3.49, "O114–H116": 1.0}, "stiff_vibrations_per_cm": [3022, 3623], "bonded_neighbours_Å": {"O104": "H112 0.97, Si81 1.66, Hf110 2.35", "H112": "O104 0.97", "O114": "H116 1.00, Si119 1.65, Hf110 2.39", "H116": "O114 1.00", "Si119": "O114 1.65, Cl123 2.02, Cl121 2.02, Cl122 2.02", "Cl120": "Hf110 2.48"}, "bader_charges_e": {"O104": -1.47, "H112": 0.65, "O114": -1.51, "H116": 0.67, "Si119": 3.12, "Cl120": -0.72}, "gap_eV": {"r²SCAN+rVV10": 5.59, "HSE06-D3(BJ)": 6.37}, "dipole_e_Å": -0.06, "other_bonds_since_the_reactants": "Hf110–Cl120 formed, and Hf110–O114 lengthened by over a fifth"}, {"state": "intermediate 3", "is": "a minimum", "energy_eV": -1.26, "lengths_Å": {"H112–Cl120": 2.27, "Si119–O114": 1.65, "H116–O104": 3.4, "O104–H112": 0.97, "Si119–Cl120": 4.01, "O114–H116": 1.0}, "other_bonds_since_the_reactants": "Hf110–Cl120 formed"}, {"state": "saddle 3", "is": "a saddle", "energy_eV": -0.31, "lengths_Å": {"H112–Cl120": 1.43, "Si119–O114": 1.6, "H116–O104": 1.0, "O104–H112": 1.38, "Si119–Cl120": 4.06, "O114–H116": 1.67}, "angles_deg": {"O104–H112–Cl120": 158, "Si119–Cl120–H112": 72, "Cl120–Si119–O114": 41, "H116–O114–Si119": 117, "H112–O104–H116": 96, "O114–H116–O104": 148}, "imaginary_wavenumber_per_cm": 97, "stiff_vibrations_per_cm": [1438, 3128], "bonded_neighbours_Å": {"O104": "H116 1.00, Si81 1.66", "H112": "Cl120 1.43", "O114": "Si119 1.60, Hf110 2.07", "H116": "O104 1.00", "Si119": "O114 1.60, Cl121 2.03, Cl123 2.04, Cl122 2.04", "Cl120": "H112 1.43, Hf110 2.73"}, "bader_charges_e": {"O104": -1.45, "H112": 0.51, "O114": -1.54, "H116": 0.66, "Si119": 3.12, "Cl120": -0.52}, "gap_eV": {"r²SCAN+rVV10": 6.29, "HSE06-D3(BJ)": 7.15}, "dipole_e_Å": -0.08, "other_bonds_since_the_reactants": "Hf110–Cl120 formed, and O104–Hf110 parted"}, {"state": "the path's end", "is": "a minimum", "energy_eV": -1.02, "lengths_Å": {"H112–Cl120": 1.33, "Si119–O114": 1.58, "H116–O104": 0.98, "O104–H112": 3.74, "Si119–Cl120": 4.85, "O114–H116": 3.18}, "stiff_vibrations_per_cm": [2287, 3444], "bonded_neighbours_Å": {"O104": "H116 0.98, Si81 1.65, Hf110 2.38", "H112": "Cl120 1.33", "O114": "Si119 1.58, Hf110 1.97", "H116": "O104 0.98", "Si119": "O114 1.58, Cl121 2.03, Cl122 2.03, Cl123 2.04", "Cl120": "H112 1.33"}, "bader_charges_e": {"O104": -1.47, "H112": 0.41, "O114": -1.53, "H116": 0.64, "Si119": 3.13, "Cl120": -0.43}, "gap_eV": {"r²SCAN+rVV10": 6.24, "HSE06-D3(BJ)": 7.03}, "dipole_e_Å": -0.02}, {"state": "the surface after the step", "is": "a minimum", "lengths_Å": {"Si119–O114": 1.59, "H116–O104": 0.97, "O114–H116": 3.39}, "stiff_vibrations_per_cm": [3756], "bonded_neighbours_Å": {"O104": "H116 0.97, Si81 1.66, Hf110 2.41", "O114": "Si119 1.59, Hf110 1.96", "H116": "O104 0.97", "Si119": "O114 1.59, Cl121 2.03, Cl122 2.03, Cl123 2.04"}, "bader_charges_e": {"O104": -1.45, "O114": -1.52, "H116": 0.63, "Si119": 3.13}, "gap_eV": {"r²SCAN+rVV10": 6.28, "HSE06-D3(BJ)": 7.04}, "band_edges_from_the_vacuum_eV": {"r²SCAN+rVV10": {"highest_filled": -7.79, "lowest_empty": -1.52}, "HSE06-D3(BJ)": {"highest_filled": -8.47, "lowest_empty": -1.43}}, "dipole_e_Å": 0.11}, {"state": "the leaving gas", "is": "a molecule of HCl", "lengths_Å": {"H112–Cl120": 1.28}, "stiff_vibrations_per_cm": [2971], "bonded_neighbours_Å": {"H112": "Cl120 1.28", "Cl120": "H112 1.28"}, "bader_charges_e": {"H112": 0.29, "Cl120": -0.29}, "homo_lumo_gap_eV": {"r²SCAN+rVV10": 7.77, "HSE06-D3(BJ)": 8.29}}]}, "structures": {"about": "Positions in Å of the reacting groups and the atoms that hold them, with the vacuum along +z. The slab is periodic in its plane, so two bonded atoms may be printed a cell apart. The minima and saddles are r²SCAN+rVV10's.", "the path's start": "Si81 5.08 12.34 12.68; O104 4.76 11.66 14.17; Hf110 2.74 11.43 15.34; H112 5.30 10.91 14.44; O114 2.90 13.42 15.36; H116 3.64 13.99 15.16; Si119 5.45 14.01 17.69; Cl120 5.13 12.00 17.48; Cl121 5.90 14.82 15.89; Cl122 3.80 14.88 18.45; Cl123 7.01 14.26 18.94", "saddle 1": "Si81 5.08 12.30 12.67; O104 4.75 11.60 14.15; Hf110 2.75 11.42 15.36; H112 5.31 10.86 14.43; O114 2.99 13.48 15.28; H116 3.52 13.84 14.56; Si119 4.15 14.38 17.20; Cl120 4.64 12.34 17.34; Cl121 5.07 15.42 15.71; Cl122 2.24 14.85 17.70; Cl123 5.20 15.03 18.86", "saddle 2": "Si81 5.07 12.20 12.68; O104 4.74 11.40 14.11; Hf110 2.76 11.26 15.39; H112 5.25 10.58 14.23; O114 3.20 13.39 15.29; H116 3.45 13.76 14.44; Si119 4.05 14.20 16.69; Cl120 4.50 12.14 17.27; Cl121 5.16 15.29 15.32; Cl122 2.21 14.98 17.30; Cl123 5.13 14.89 18.37", "saddle 3": "Si81 5.15 12.35 12.75; O104 4.84 11.80 14.28; Hf110 2.30 10.38 15.60; H112 5.12 10.87 15.26; O114 2.95 12.32 15.94; H116 4.17 12.32 14.81; Si119 2.92 13.54 16.97; Cl120 4.89 10.04 16.41; Cl121 3.97 15.10 16.20; Cl122 1.01 14.10 17.40; Cl123 3.78 13.00 18.74", "the path's end": "Si81 5.04 12.30 12.73; O104 4.73 11.60 14.20; Hf110 2.75 11.10 15.41; H112 7.89 9.88 15.17; O114 3.24 12.80 16.27; H116 5.51 11.26 14.67; Si119 3.89 14.15 16.77; Cl120 7.39 10.95 15.78; Cl121 4.75 15.18 15.25; Cl122 2.51 15.34 17.67; Cl123 5.35 13.74 18.14"}, "notes_on_the_results": {"doubts": ["The barrier counts from a well 0.67 eV below the whole adsorbed gas, in which a ligand has passed to the surface (Hf110–Cl120 formed). It isn't that of a direct exchange."]}, "run_times": ["search for the lowest product with the learned potential PET-MAD and D3(BJ), 5 runs (117 to 123 atoms): 284 to 906 s each on 16 vCPUs (AMD EPYC, Intel Xeon).", "first guesses at the step's saddles with the learned potential PET-MAD and D3(BJ), 5 runs (117 to 123 atoms): 249 to 668 s each on 16 vCPUs (AMD EPYC, Intel Xeon).", "relaxations with a learned potential, and not DFT, 6 runs (115 to 123 atoms): 28 to 66 s each on one shared H100.", "checks of the proposed structures with the learned potential PET-MAD and D3(BJ), 6 runs (117 to 123 atoms): 30 to 298 s each on 8 vCPUs (AMD EPYC, Intel Xeon).", "r²SCAN+rVV10 relaxation in our DFT code, with the learned potential PET-MAD choosing the steps, 31 runs (112 to 123 atoms): 25 to 217 s each on 16 vCPUs (AMD EPYC, Intel Xeon).", "r²SCAN+rVV10 single point in our DFT code, with a search for lower electronic states, 39 runs (112 to 123 atoms): 40 to 184 s each on 16 vCPUs (AMD EPYC, AMD EPYC 9755, Intel Xeon).", "r²SCAN+rVV10 relaxation of a molecule in our DFT code, with the learned potential PET-MAD choosing the steps, 4 runs (2 to 5 atoms): 12 to 38 s each on 8 vCPUs (AMD EPYC, Intel Xeon).", "r²SCAN+rVV10 single point of a molecule in our DFT code, with a search for lower electronic states, 4 runs (2 to 5 atoms): 15 to 35 s each on 8 vCPUs (AMD EPYC, Intel Xeon).", "search for the step's paths with the learned potential PET-MAD and D3(BJ) (123 atoms): 11,388 s on 16 vCPUs (AMD EPYC).", "searches for saddles and their ends with a learned potential, and not DFT, 3 runs (123 atoms): 18 to 414 s each on one shared H100.", "turning groups about their bonds, with no energies: 3 s on 4 vCPUs (AMD EPYC).", "r²SCAN+rVV10 search for saddles and their ends in our DFT code, with the learned potential PET-MAD choosing the steps, 2 runs (123 atoms): 1,599 to 3,355 s each on 16 vCPUs (AMD EPYC, Intel Xeon).", "relaxations with the learned potential PET-MAD and D3(BJ), 2 runs (121 atoms): 168 to 188 s each on 16 vCPUs (Intel Xeon).", "rev-vdW-DF2 single point in our DFT code, with a search for lower electronic states, 2 runs (118 to 121 atoms): 45 to 129 s each on 16 vCPUs (AMD EPYC, Intel Xeon).", "RPBE single point in our DFT code, with a search for lower electronic states, 2 runs (118 to 121 atoms): 39 to 70 s each on 16 vCPUs (AMD EPYC, Intel Xeon).", "HSE06-D3(BJ) single point in our DFT code, with a search for lower electronic states (121 atoms): 14 s on one H100.", "ωB97M-V single point in our DFT code, with a search for lower electronic states (121 atoms): 28 s on one H100.", "rev-vdW-DF2 single point of a molecule in our DFT code, with a search for lower electronic states, 2 runs (2 to 5 atoms): 16 to 17 s each on 8 vCPUs (AMD EPYC).", "RPBE single point of a molecule in our DFT code, with a search for lower electronic states, 2 runs (2 to 5 atoms): 9 to 23 s each on 8 vCPUs (AMD EPYC, Intel Xeon).", "HSE06-D3(BJ) single point of a molecule in our DFT code, with a search for lower electronic states, 2 runs (2 to 5 atoms): 13 to 19 s each on 8 vCPUs (AMD EPYC).", "ωB97M-V single point of a molecule in our DFT code, with a search for lower electronic states, 2 runs (2 to 5 atoms): 65 to 91 s each on 8 vCPUs (AMD EPYC, Intel Xeon).", "HSE06-D3(BJ) single point in our DFT code, with a search for lower electronic states (118 atoms): 14 s on one H200.", "ωB97M-V single point in our DFT code, with a search for lower electronic states (118 atoms): 28 s on one H200.", "rev-vdW-DF2 single points on 7 structures in our DFT code, with a search for lower electronic states (123 atoms): 348 s on 16 vCPUs (AMD EPYC).", "RPBE single points on 7 structures in our DFT code, with a search for lower electronic states (123 atoms): 347 s on 16 vCPUs (Intel Xeon).", "HSE06-D3(BJ) single points on 7 structures in our DFT code, with a search for lower electronic states (123 atoms): 1,442 s on 16 vCPUs (AMD EPYC).", "ωB97M-V single points on 7 structures in our DFT code, with a search for lower electronic states (123 atoms): 12,821 s on 16 vCPUs (Intel Xeon).", "r²SCAN+rVV10 force constants by finite differences in our DFT code, 8 runs (118 to 123 atoms): 353 to 1,001 s each on 16 vCPUs (AMD EPYC).", "r²SCAN+rVV10 force constants by finite differences in our DFT code, 2 runs (2 to 5 atoms): 69 to 78 s each on 8 vCPUs (AMD EPYC, Intel Xeon)."]}